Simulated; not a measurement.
{"formula": "AgGeTeS", "space_group": "Cm", "property": "plasma frequency and Fermi velocity", "method": {"name": "r²SCAN+rVV10", "program": "The DFT code and BoltzTraP2 26.3.1", "known_error": "In our tests on 28 metals, its plasma frequencies missed the measured ones by 13% in the median and were mostly too high, most of all in the magnets Fe and FeSn, at 1.7 and 2.6 times the measured."}, "notes": ["BoltzTraP2 interpolated the bands from 1524 irreducible k-points. The sums over the Fermi surface are at 300 K, without spin–orbit coupling. The plasma frequency is Drude's, unscreened. All electrons are taken to have one mean free path λ, which isn't calculated. Correlations that make electrons heavier are left out."], "caution": "Some of these results are doubtful; see the notes after them.", "values": {"plasma_frequency_eV": 3.52, "rms_fermi_velocity_1e5_m_per_s": 8.33, "resistivity_times_mean_free_path_1e-16_ohm_m2": 35.8, "lowest_plasma_frequency_eV": 0.67, "highest_plasma_frequency_eV": 5.85, "resistivity_times_mean_free_path_along_best_axis_1e-16_ohm_m2": 13.5, "resistivity_times_mean_free_path_along_worst_axis_1e-16_ohm_m2": 552}, "structure": {"cell": {"a": 6.27, "b": 5.051, "c": 6.339, "beta": 96.82}, "sites": [["Ag", "2a", 0, 0, 0], ["Ge", "2a", 0.4397, 0, 0.4123], ["Te", "2a", 0.8678, 0, 0.5536], ["S", "2a", 0.4164, 0, 0.0618]], "relaxed_in": "r²SCAN+rVV10", "starting_structure": "a calculated one from the Alexandria database"}, "ground_state": {"method": "r²SCAN+rVV10", "program": "dft", "energy_above_hull_meV_per_atom": 106, "magnetic_order": "none"}, "notes_on_the_results": {"notes": ["The plasma frequency is 5.85 eV along b, 1.60 at 2° from a and 0.67 at 2° from the normal to the ab plane, with a root mean square of 3.52. On their own k-mesh, these sums have 0.17 states per eV and atom at the Fermi level.", "The resistivity times λ is 13.5 × 10⁻¹⁶ Ω m² along b, 128 at 2° from a and 552 at 2° from the normal to the ab plane, with a harmonic mean of 35.8.", "Its free electrons move almost only along one direction. Such a metal often opens a gap by a Peierls distortion, which needs a larger cell or less symmetry than the relaxation allows."]}, "run_times": {"this_property": ["r²SCAN+rVV10 single point with band energies (4 atoms, 486 k-points, bands at 209 k-points): 19 s on 4 vCPUs (AMD EPYC).", "r²SCAN+rVV10 single point with band energies, 4 runs (4 atoms, 486 k-points): from 11 s (bands at 554 k-points) to 18 s (bands at 1,524 k-points) on 16 vCPUs (AMD EPYC), summing to 51 s.", "BoltzTraP2, band interpolation and Boltzmann transport, 3 runs (4 atoms, 2 bands): from 5 s (554 irreducible k-points) to 11 s (1,524 irreducible k-points) on 4 vCPUs (Intel Xeon), summing to 22 s.", "Together these used 16 vCPU-minutes."]}}